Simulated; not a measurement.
{"formula": "LiTa3O8", "space_group": "C2/c", "property": "orbital make-up of the electronic states", "method": {"name": "r²SCAN, with Löwdin's projections of the states", "program": "our DFT code", "known_error": "In our tests on 61 crystals, our DFT code and VASP agreed within 0.05 eV on a centre and 1 point on a share nine times in ten, but another choice of orbitals often changes a share by 10 to 60% of itself, and typically moves a centre by 0.1 eV, or by 0.3 for an early metal's d and 0.7 for a metal's p."}, "notes": ["Our DFT code projects the states on free atoms' orbitals, made orthogonal by Löwdin's method, and our own script averages over energy, so counts and shares are approximate.", "A shell's centre is the mean energy of the middle 80% of its filled states, over all its element's atoms, and its marks are the means around their 10% and 90% points. Its count includes its share of the bonds, so a formally empty shell has one too.", "What a shell has below the lowest energy that is counted, as in the 2s bands of N, O and F, is left out, so its count can be short.", "Energies are from the valence-band top, and states are counted down to −12 eV. A shell may have gaps between its marks, so its centre is a mean and needn't be a level. Weight in a distant band can pull a mark far out, and the centre too.", "The shares of the highest filled and the lowest empty state are means over any states that are degenerate with them. Those within 0.3 eV can differ, since a flatter band nearby can outweigh that state.", "The rest of the states lies in shells that aren't named, such as most elements' outer s, or in no orbital, as between the atoms. Most metals' empty p shells aren't projected on, so their neighbours' counts and shares take in part of that weight.", "These states are calculated without spin–orbit coupling, which would split Ta 5d.", "The remaining notes are on the crystal's structure and ground state.", "In a wide-gap oxide of Ti, V, Nb, Ta, Mo or W, the gap in r²SCAN is typically 0 to 15% below the measured edge of absorption, by our tests."], "caution": "The crystal's structure or ground state is in some doubt; see the notes after the results.", "structure": {"cell": {"a": 9.429, "b": 11.565, "c": 5.045, "beta": 90.94}, "sites": [["Li", "4e", 0, 0.1572, 0.25], ["Ta", "4e", 0, 0.6692, 0.25], ["Ta", "8f", 0.2406, 0.0868, 0.7463], ["O", "8f", 0.1166, 0.3219, 0.0754], ["O", "8f", 0.1167, 0.197, 0.6048], ["O", "8f", 0.1325, 0.4366, 0.5818], ["O", "8f", 0.1461, 0.0491, 0.064]], "relaxed_in": "r²SCAN", "starting_structure": "a measured one from the Crystallography Open Database"}, "values": {"filled_shells": {"Ta 5d": {"electrons_per_atom": 2.3, "centre_eV": -3.59, "lower_mark_eV": -5.0, "upper_mark_eV": -1.4}, "O 2p": {"electrons_per_atom": 4.9, "centre_eV": -2.24, "lower_mark_eV": -4.7, "upper_mark_eV": -0.5}}, "shares_within_0.3_eV_of_the_valence_band_top_percent": {"O 2p": 97, "Ta 5d": 2, "the rest": 1}, "shares_within_0.3_eV_of_the_conduction_band_bottom_percent": {"Ta 5d": 89, "O 2p": 9, "the rest": 3}, "shares_of_the_highest_filled_state_percent": {"O 2p": 99, "the rest": 1}, "shares_of_the_lowest_empty_state_percent": {"Ta 5d": 93, "O 2p": 6, "the rest": 2}}, "ground_state": {"method": "r²SCAN", "program": "our DFT code", "energy_above_hull_meV_per_atom": 0, "magnetic_order": "none"}, "notes_on_the_results": {"notes": ["The remaining notes are on the crystal's structure and ground state.", "The crystal's relaxation moved far from the starting structure.", "Learned potentials relaxed some other structures of this formula and put them higher, and DFT didn't calculate them, so one may still be lower."]}, "run_times": {"this_property": ["Our DFT code, r²SCAN single point with density of states (24 atoms, 80 k-points, 704-point k-mesh for the density of states): 27 s on 16 vCPUs (AMD EPYC)."]}}